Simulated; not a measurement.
{"formula": "MnCu3", "space_group": "I4/mmm", "property": "magnetic ground state among collinear orders", "method": {"name": "r²SCAN", "program": "dft", "known_error": "On metals of V to Ni other than oxides and halides in our tests, it told rightly whether a magnet has a net moment or is an antiferromagnet in 82 of 96, made strong magnets' net moments 14% too large on average, and gave moments to 13 of 22 that have no magnetic order. Its competing phases and elements may have used one too. Put on one zero, their energies agreed within 0.13 meV per atom in nine of ten, but about one magnetic run in fifty ended in another state."}, "notes": ["The moments are spins alone, and a site's is that within a sphere whose radius is about 0.4 of its atom's shortest bond.", "A label such as Cu2 counts that element's sites, in the structure's order.", "Plain r²SCAN's moments in the antiferromagnetic metals that we tested were about right where the measured ones are large, but 1 to 2 μB too high where those are about 2 μB or less. Plain r²SCAN also gives moments, small or large, to many metals that have no magnetic order."], "caution": "Some of these results are doubtful; see the notes after them.", "structure": {"cell": {"a": 3.67, "c": 14.676}, "sites": [["Mn", "4e", 0, 0, 0.1256], ["Cu", "4c", 0, 0.5, 0], ["Cu", "4d", 0, 0.5, 0.25], ["Cu", "4e", 0, 0, 0.3758]], "relaxed_in": "r²SCAN", "starting_structure": "a calculated one from the Alexandria database"}, "values": {"magnetic_order": "antiferromagnetic", "kind_of_order_is_decided_in_this_method": true, "net_moment_μB_per_formula_unit": 0.0, "site_moments_μB": {"Mn": [3.91, -3.91], "Cu2": [0.07, -0.07], "Cu3": [0.07, -0.07]}, "list_of_orders": [{"order": "the ground state's order (spins opposed in none of the Mn–Mn pairs at 3.67 Å, all at 3.69 Å and none at 4.48 Å)", "energy_meV_per_magnetic_atom": -52}, {"order": "spins opposed in none of the Mn–Mn pairs at 3.67 Å, all at 3.69 Å and all at 4.48 Å", "energy_meV_per_magnetic_atom": -36}, {"order": "spins opposed in half of the Mn–Mn pairs at 3.67 Å, none at 3.69 Å and half at 4.48 Å", "energy_meV_per_magnetic_atom": -20}, {"order": "spins opposed in half of the Mn–Mn pairs at 3.67 Å, all at 3.69 Å and half at 4.48 Å", "energy_meV_per_magnetic_atom": -11.8}, {"order": "parallel spins", "energy_meV_per_magnetic_atom": 0}, {"order": "spins opposed in all of the Mn–Mn pairs at 3.67 Å, none at 3.69 Å and half at 4.48 Å", "energy_meV_per_magnetic_atom": 40}]}, "ground_state": {"method": "r²SCAN", "program": "dft", "energy_above_hull_meV_per_atom": 25}, "notes_on_the_results": {"notes": ["By their coarse meshes of k-points, the list's energies can be several meV off.", "Spins are parallel out to 3.67 Å, and opposed in all of the Mn–Mn pairs at 3.69 Å and in none at 4.48 Å. The spins form (001) layers 3.7 Å apart, two up and two down.", "This is the lowest state found from eight collinear starts. The list's distances and energies, per Mn, are from rougher runs with fewer k-points, on the structure relaxed from parallel spins. With the full k-points, and relaxed only where that promised a gain, this state lies 64 meV per Mn below parallel spins. Relaxing this order promised next to no gain, so its structure is the one to which the parallel start relaxed. The list leaves out further states, from +79 up."]}}